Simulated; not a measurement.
{"formula": "BeH2", "space_group": "Ibam", "property": "the thermal expansion, the Grüneisen parameter, and the volume and bulk modulus when warm", "method": {"name": "quasi-harmonic phonons, starting from the crystal as relaxed in r²SCAN", "program": "The DFT code; the learned potential PET-OMAD; the learned potential PET-MAD; the learned potential PET-OMat", "settings": {"functional": "PBEsol", "axes": false}, "run_in": "PBEsol", "by_quantity": ["bulk modulus: PBEsol, Reuss's bound at 300 K, on the crystal relaxed again in that", "Grüneisen parameter: PBEsol, quasi-harmonic to first order, at 300 K, on the crystal relaxed again in that", "heat capacity: PBEsol, quasi-harmonic to first order, at constant pressure, with the electrons' part, if any, at 300 K, on the crystal relaxed again in that", "linear thermal expansion: PBEsol, quasi-harmonic to first order, at 300 K, on the crystal relaxed again in that; a mean over directions"], "in_general": "Phonons at a few wavevectors are calculated with the crystal pulled and pushed, after relaxing it in the chosen functional. Grüneisen's relation gives the expansion, at the volume of 0 K. Further anharmonicity and magnetic disorder are left out. For 50 simple crystals at 300 K, PBEsol and r²SCAN were typically 5–10% off measurement, and one time in ten a quarter off (Adachi, 2009; Corruccini and Gniewek, 1961; others). The DFT code gives the forces and stresses. Our own scripts take the compliance and the phonons by finite differences, and sum over the modes. Learned potentials, on structures that they relaxed, usually guide the choice of wavevectors and swelling.", "caveats": ["Learned potentials only chose its wavevectors and screened its stability.", "This first-order formula was chosen here over the full quasi-harmonic one because it matched measured expansions better, and this crystal may have been among those compared."]}, "caution": "Some of these results are doubtful; see the notes after them.", "structure": {"cell": {"a": 4.102, "b": 8.953, "c": 7.635}, "sites": [["Be", "4a", 0, 0, 0.25], ["Be", "8j", 0.1225, 0.1681, 0], ["H", "8j", 0.2228, 0.8109, 0], ["H", "16k", 0.2252, 0.0883, 0.1518]], "relaxed_in": "r²SCAN", "starting_structure": "a measured one from the Crystallography Open Database"}, "values": {"mean_linear_thermal_expansion_at_300_K_by_PBEsol_in_10⁻⁶/K": 14.2, "mean_linear_thermal_expansion_from_300_to_1000_K_by_PBEsol_in_10⁻⁶/K": null, "mean_Grüneisen_parameter_at_300_K_by_PBEsol": 0.44, "thermal_pressure_coefficient_at_300_K_by_PBEsol_in_MPa/K": 0.96, "Reuss_bulk_modulus_at_300_K_by_PBEsol_in_GPa": "22.0 (and 26.7 at 0 K without vibrations)", "heat_capacity_at_constant_pressure_at_300_K_by_PBEsol_in_J/(K·mol_of_atoms)": 10.2, "volume_at_300_K_with_vibrations_by_PBEsol_in_Å³_per_atom": "7.71 (and 7.32 without them)", "mean_linear_thermal_expansion_at_300_K_in_the_full_quasi-harmonic_approximation_by_PBEsol_in_10⁻⁶/K": 14.8, "share_of_the_positive_part_of_the_expansion_at_300_K_that_modes_with_a_negative_Grüneisen_parameter_cancel_by_PBEsol_in_%": 0}, "notes_on_the_results": {"notes": ["Thermal expansion, quasi-harmonic to first order, in the DFT code with PBEsol, after relaxing the crystal again in that method, to 7.32 Å³ per atom. The phonons are frozen waves at one special wavevector, in a supercell of 36 atoms, with the crystal pulled and pushed by up to 0.8%. The wavevectors were chosen by the learned potentials PET-OMAD and PET-MAD, which give 14.7 and 19.6 × 10⁻⁶/K for the mean coefficient, on structures that the potentials relaxed and DFT didn't. To judge by them, this set may miss the mean coefficient by 0.9 × 10⁻⁶/K.", "At 300 K the mean linear coefficient is 14.2 × 10⁻⁶/K. The mean coefficient is 4.7 at 100 K, 10.8 at 200 K, 16.9 at 400 K, 19.2 at 500 K and 22.6 at 700 K. By 1000 K its mean length has changed by over 1.7%, beyond which this first-order theory isn't trusted. At face value, and if the crystal stays solid, it gives 25.3 at 1000 K, 26.6 at 1300 K and an average of 21.2 from 300 to 1000 K, which isn't counted as a result. The modes and the stiffness are kept as at 0 K, so a real crystal's coefficient usually rises further when hot.", "At 300 K the coefficient is the mean Grüneisen parameter, 0.44, times the heat capacity, 2.19 J/(K cm³), over three times the bulk modulus, 22.6 GPa by Reuss's bound, all at the volume that zero-point motion gives at 0 K. The first two multiply to the thermal pressure coefficient, by which the pressure rises at fixed volume: 0.96 MPa/K. The full quasi-harmonic approximation, which lets the crystal soften as it swells and here, as a simplification, takes each frequency as a straight line in the strain, gives 14.8 × 10⁻⁶/K, and in insulators tends to overshoot.", "The lowest third of the modes, at 314 cm⁻¹ on average and with 72% of their kinetic energy on Be, have a Grüneisen parameter of 0.57, and add 12.5 × 10⁻⁶/K to the mean coefficient. For the middle third (830 cm⁻¹, 81% on H) those are 0.14 and 1.3, and for the highest (1711 cm⁻¹, 92% on H) 0.48 and 0.4. In our test, a finer set of wavevectors typically moved such a parameter by under 0.1, but by up to 0.4, and a frequency by up to 6%. Modes with a negative Grüneisen parameter cancel under 1% of what the rest adds.", "Zero-point motion changes the static crystal's volume by +4.65%, and warming to 300 K by a further +0.67%, which makes 7.71 Å³ per atom. That takes the bulk modulus from the static crystal's 26.7 GPa to 22.0. The heat capacity at 300 K is 10.1 J/(K·mol of atoms) at constant volume, and 10.2 at constant pressure.", "The calculated modes' frequencies follow, in cm⁻¹ at the volume of 0 K, with each one's Grüneisen parameter under an even pressure in brackets. At q = (1/2, 0, 1/2): 2 × 196 (1.26), 2 × 207 (0.58), 2 × 260 (0.64), 2 × 277 (0.32), 2 × 325 (0.52), 2 × 337 (0.24), 2 × 386 (0.44), 2 × 394 (0.58), 2 × 441 (0.42), 2 × 484 (0.22), 2 × 585 (0.06), 2 × 617 (0.10), 2 × 650 (−0.04), 2 × 725 (0.08), 2 × 758 (−0.01), 2 × 1183 (0.74), 2 × 1188 (0.80), 2 × 1283 (0.50), 2 × 1285 (0.59), 2 × 1322 (0.62), 2 × 1366 (0.53), 2 × 1864 (0.16), 2 × 1875 (0.17), 2 × 1900 (0.10), 2 × 1910 (0.05), 2 × 1937 (0.05), 2 × 1942 (0.11). Here q is in the reciprocal axes of the conventional cell.", "In DFT the crystal is stable at the wavevectors that were calculated, near the volume that zero-point motion gives it, and hasn't been tested elsewhere. It is stable throughout the zone in the learned potentials PET-OMAD, PET-MAD and PET-OMat, on structures that the potentials relaxed and DFT didn't. Left out are defects, melting and other changes of phase, and any anharmonicity beyond the modes' shift with strain."], "on_the_method": {"caveats": ["For the middle third (830 cm⁻¹, 81% on H) those are 0.14 and 1.3, and for the highest (1711 cm⁻¹, 92% on H) 0.48 and 0.4. In our test, a finer set of wavevectors typically moved such a parameter by under 0.1, but by up to 0.4, and a frequency by up to 6%."]}}, "run_times": {"this_calculation": ["PBEsol single point, 54 runs: from 3 s (18 atoms, 81 k-points) to 14 s (36 atoms, 45 k-points) on 4 vCPUs, summing to 5.9 min.", "PBEsol relaxation (18 atoms, 81 k-points, 8 steps): 5 s on 4 vCPUs (AMD EPYC).", "The learned potential PET-OMAD, relaxation, and quasi-harmonic phonons in supercells (18-atom unit cell): 83 s on 4 vCPUs (AMD EPYC).", "The learned potential PET-MAD, relaxation, and quasi-harmonic phonons in supercells (18-atom unit cell): 2.2 min on 4 vCPUs (AMD EPYC).", "The learned potential PET-OMat, relaxation, and quasi-harmonic phonons in supercells (18-atom unit cell): 85 s on 4 vCPUs (AMD EPYC).", "Together these used 44 vCPU-minutes."]}}